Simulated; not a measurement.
{"formula": "AgInS2", "space_group": "I-42d", "property": "point defect", "of": {"defect": "N on S's site"}, "method": {"name": "HSE06 supercell at one k-point, with the atoms relaxed from where r²SCAN left them after a search in PBEsol, and corrected for its size, with r²SCAN's changes of energy in a larger supercell of 96 atoms", "program": "VASP 6.6.1, with our DFT code for the band gap and the permittivities, and pydefect 0.10.1 for the correction", "known_error": "Only two deep acceptors' levels were checked, which were 0.06 and 0.13 eV deeper than measured; those tests had no larger supercell and no relaxation in the hybrid."}, "notes": ["Charges from +1 to −1 were calculated, in a supercell of 48 atoms whose images lie 10.9 Å apart. There, at one mean-value k-point, away from Γ, VASP relaxed 17 defect structures with PBEsol, and then, with r²SCAN, the best at each charge that the defect held. A relaxation stops, often at its first step in the second functional, once it is predicted to gain under 4 meV more in the first or 8 meV in the second, and that gain is counted. One that runs out of steps may have up to 50 meV left. The size correction (after Kumagai and Oba) uses a static permittivity of 9.5 to 10.1 by axis.", "Only the nearest neighbours are listed, so longer bonds may be left out.", "The remaining notes are on the crystal's structure and ground state.", "r²SCAN puts Cu's and Ag's filled d levels too high, so such a compound's gap is typically 0.6 to 1.1 eV too narrow, and can close."], "caution": "Some of these results are doubtful; see the notes after them.", "structure": {"cell": {"a": 5.897, "c": 11.328}, "sites": [["Ag", "4a", 0, 0, 0], ["In", "4b", 0, 0, 0.5], ["S", "8d", 0.2618, 0.25, 0.125]], "relaxed_in": "r²SCAN", "starting_structure": "a measured one from the Crystallography Open Database"}, "values": {"host_band_gap_eV": 1.53, "stable_charges": [1, 0, -1], "transition_levels": [{"charges": "+1/0", "above_valence_band_eV": 0.11, "below_conduction_band_eV": 1.42}, {"charges": "0/-1", "above_valence_band_eV": 0.67, "below_conduction_band_eV": 0.85}], "capture_of_a_carrier": {"charge_before": 0, "captures": "electron", "zero_phonon_line_eV": 0.85, "relaxation_energy_eV": 0.29, "mean_phonon_energy_meV": 31, "huang_rhys_factor": 9.4, "classical_barrier_to_nonradiative_capture_eV": 0.28, "emission_peak_if_radiative_eV": 0.57, "emission_width_at_300_K_eV": 0.3}}, "ground_state": {"method": "r²SCAN", "program": "our DFT code", "energy_above_hull_meV_per_atom": 0, "magnetic_order": "none"}, "notes_on_the_results": {"notes": ["VASP then relaxed the perfect cell and four of the defect's structures in HSE06, on the same lattice. The perfect cell's atoms moved by up to 0.02 Å, which gained 0.03 eV, and the defect's structures were given the same moves beforehand. The valence-band top is the perfect cell's highest level, moved by r²SCAN's step from its k-point to the true top. The gap of 1.53 eV is HSE06's by our DFT code on r²SCAN's structure, plus the 0.06 eV by which relaxing widened it at the cell's k-point.", "With r²SCAN, VASP also relaxed the states that are stable or nearly so in a larger supercell, of 96 atoms whose images lie 13.7 Å apart, and corrected them likewise. That changed their energies by +0.04 eV at +1, −0.07 eV at 0 and −0.01 eV at −1. HSE06 wasn't run in that cell, and its energies at those charges are given the same changes.", "As the Fermi level rises through the gap, the defect's charge goes from +1 to 0, then −1. (+1/0) lies 0.11 eV above the valence-band top and 1.42 eV below the conduction-band bottom. (0/−1) lies 0.67 eV above the valence-band top and 0.85 eV below the conduction-band bottom.", "Counting from the valence-band top, the study from r²SCAN's energies, in HSE06's gap of 1.47 eV on r²SCAN's structure, has (0/−1) at 0.75 eV.", "At a charge of −1, it has 2 In at 2.07 Å and 2 Ag at 2.24 Å, where S had 2 In at 2.47 Å and 2 Ag at 2.57 Å. At a charge of 0, with one unpaired electron and 55% of the atoms' spin on one N, it has 2 In at 2.14 Å and 2 Ag at 2.23 Å, where S had 2 In at 2.47 Å and 2 Ag at 2.57 Å, and lies 0.3 Å off the site. At a charge of +1, it has 1 S at 1.77 Å, 2 In at 2.14 to 2.18 Å and 1 Ag at 2.39 Å, where S had 2 In at 2.47 Å and 2 Ag at 2.57 Å (of which 1 Ag is now 4.36 Å away), and lies 1.3 Å off the site, and one S atom has moved 1.1 Å towards the defect's site.", "The defect's own relaxation in HSE06 gained 0.03 eV at +1, 0.02 eV at 0 and 0.01 eV at −1.", "At a charge of 0 the defect can capture an electron from the conduction-band bottom, which frees 0.85 eV. The atoms then move, by 3.3 amu^½ Å in mass-weighted distance, and give 0.29 eV to phonons, so the emission peaks at 0.57 eV. Of that relaxation, 0.10 eV is the correction for the cell's size, mostly for the ions' polarisation beyond it. The motion and its forces are only those within the cell. By the forces that set off that motion, the phonons' mean energy is 31 meV, and so the Huang–Rhys factor is 9.4. That makes the band 0.22 eV wide at half its height in the cold, and 0.30 eV at 300 K. The two states' parabolas cross 0.28 eV up, which is the classical barrier to capture without light. Any error in HSE06's gap passes into these energies. Stiff modes rule the phonons' mean energy, so the Huang–Rhys factor is a lower bound. In our one test, HSE06 put the emission of C in GaN 0.6 eV too low.", "At a charge of +1 at least one starting structure didn't settle, or rearranged the whole cell, and is left out.", "The level (+1/0) lies so near the valence-band top that the charge +1 may not be stable."]}, "run_times": {"this_property": ["Our DFT code, r²SCAN single point (8 atoms, 75 k-points): 8 s on 4 vCPUs (Intel Xeon).", "Our DFT code, HSE06 single point with band energies (8 atoms, 75 k-points, bands at 2 k-points): 42 s on 16 vCPUs (AMD EPYC).", "Our DFT code, r²SCAN single point with band energies (8 atoms, 5×5×5 k-mesh, bands at 4 k-points): 10 s on 4 vCPUs (AMD EPYC).", "Our DFT code, r²SCAN DFPT Γ-point phonons, permittivity and Born charges with their ground state (8 atoms, 147 k-points, further k-points of its own for the field's response): 46 s on 16 vCPUs (Intel Xeon).", "pydefect, finite-size charge corrections, 28 runs: 1 to 4 s each on 4 vCPUs, summing to 58 s.", "Its runs, timed or not, include those on the perfect crystal, and the semilocal search for the defect's structures."]}}